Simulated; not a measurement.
{"formula": "K2UO4", "space_group": "Pbam", "property": "refractive index and optical absorption", "method": {"name": "r²SCAN by independent particles, moved to HSE06's gap, without excitons, local fields, phonons or spin–orbit coupling", "program": "dft", "known_error": "In our tests on 54 crystals with direct gaps over 1.2 eV, it missed the refractive index measured below the gap by 3% on average, while Abbe numbers were about a quarter too high, and absorption near the edge was often only half the measured."}, "notes": ["The onsets share the error of HSE06's gap. In our three tests on gaps that end in an empty f level, HSE06 without spin–orbit coupling lay 0 to 1.1 eV above the measured optical gap.", "The remaining notes are on the crystal's structure and ground state.", "Where empty 5f levels set the gap, that in r²SCAN can be far narrower than a hybrid functional's, and we haven't tested it against measurement.", "With spin–orbit coupling a gap in r²SCAN is usually too narrow, so it needn't be nearer the real one than the gap without."], "caution": "Some of these results are doubtful; see the notes after them.", "values": {"refractive_index_at_long_wavelengths": 1.82, "electronic_permittivity": 3.31, "refractive_index_at_589_nm": 1.86, "refractive_index_at_589_nm_by_polarisation": {"along a": 1.75, "along b": 1.85, "along c": 1.95}, "birefringence_at_long_wavelengths": 0.174, "birefringence_at_589_nm": 0.2, "abbe_number": 30, "onset_of_direct_absorption_at_1_per_μm_eV": 4.09, "onset_above_band_gap_eV": 0.1, "onset_of_direct_absorption_at_10_per_μm_eV": 4.78, "direct_absorption_at_589_nm_per_μm": 0, "efficiency_of_an_ideal_solar_cell_0.5_μm_thick_by_direct_absorption_percent": 0.0}, "structure": {"cell": {"a": 6.406, "b": 10.701, "c": 3.543}, "sites": [["K", "4g", 0.0566, 0.3212, 0], ["U", "2b", 0, 0, 0.5], ["O", "4g", 0.189, 0.0492, 0], ["O", "4h", 0.1242, 0.8377, 0.5]], "relaxed_in": "r²SCAN", "starting_structure": "a guess, made by putting other elements into another crystal's structure, and relaxing or resizing it with learned potentials"}, "ground_state": {"method": "r²SCAN", "program": "dft", "energy_above_hull_meV_per_atom": 13, "magnetic_order": "none"}, "notes_on_the_results": {"notes": ["Every transition is moved up by 1.73 eV, which makes the least direct gap 4.02 eV, as in HSE06. The band gap in HSE06 is 3.99 eV, and without phonons nothing is absorbed between the two.", "The transition across r²SCAN's least direct gap, at Γ, is forbidden or nearly so: its Kane energy 2|p|²/m is under 0.01 eV. No transition at that point up to 3.0 eV higher has a mean Kane energy of 1 eV.", "Some polarisation reaches 1 per μm at 4.07 eV, and each has done so by 4.16 eV. But they don't all reach it at once until 4.71 eV. By axis, it is first reached at 4.08 eV along a, 4.07 eV along b and 4.15 eV along c.", "Up to 11 eV, the mean ε₂, smoothed by 0.1 eV, has 6 peaks, of which the lowest in energy and the most prominent are 1.7 at 4.9 eV, 4.0 at 5.9 eV, 3.6 at 9.4 eV and 3.7 at 10.6 eV.", "With an empty 5f shell, the real absorption can begin far under HSE06's gap. UO₃'s begins about 1 eV under it (Wei et al., Chem. Sci. 16, 6744, 2025), and uranyl salts absorb from 2.5 eV (Skrodzki et al., Sci. Rep. 8, 11629, 2018), though our HSE06 gives UO₂F₂ a gap of 5.0 eV. If p, d or f levels of uranium form a band edge, spin–orbit coupling mixes them, which can brighten a weak or forbidden transition, though not one that parity forbids, and can shrink the spread between polarisations. r²SCAN misplaces the f levels of uranium, so the transitions from or to them are unreliable.", "Spin–orbit coupling, which is left out, narrows the least direct gap by 0.35 eV, and may move the onsets by as much.", "The remaining notes are on the crystal's structure and ground state.", "The crystal lies 13 meV per atom above another structure of this formula, a measured one (COD 1530199) in space group I4/mmm."]}, "run_times": {"this_property": ["HSE06 single point with band energies (14 atoms, 48 k-points, bands at 1 k-point): 1.7 min on 16 vCPUs (Intel Xeon).", "r²SCAN single point with independent-particle optics (14 atoms, 72 k-points, 129 bands, k·p interpolation between the k-points): 54 s on 4 vCPUs (AMD EPYC).", "r²SCAN single point with independent-particle optics (14 atoms, 72 k-points, 1 k-point for the optics, 46 empty bands): 15 s on 4 vCPUs (AMD EPYC).", "Together these used 32 vCPU-minutes."]}}